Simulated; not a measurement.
{"formula": "TiPt3", "space_group": "Pmmn", "property": "relaxed structure and formation energy", "method": {"name": "r²SCAN", "program": "our DFT code", "known_error": "On alloys and other crystals with few anions or none in our tests, it missed measured formation enthalpies by 0.05 eV per atom and volumes by 1.5% on average. Its competing phases and elements may have used any of our builds. Put on one zero, their energies agreed within 0.13 meV per atom in nine of ten, but about one magnetic run in fifty ended in another state."}, "notes": ["A learned potential took the relaxation's first steps, and DFT finished it. No distortion of lower symmetry was looked for, except any that an order of spins or orbitals brings, so the crystal may be unstable against one.", "The values with spin–orbit coupling rest on a further run, with no atom moved. All the others leave it out. In our tests on six compounds, our DFT code and VASP differed by 0.01 eV per atom on average in the coupling's effect on the formation energy.", "The hull is built from a list of measured and predicted phases of these elements, in the same method. Most of those were relaxed by a learned potential and then loosely by DFT, which in a few left the potential's cell as it was.", "In our tests the cohesive energies of 22 transition metals missed by 0.4 eV per atom on average, and a compound carries its elements' errors in proportion.", "The states at the Fermi level are averaged over about 0.1 eV.", "A label such as Pt1 counts that element's sites, in the structure's order.", "The formation energy is relative to ω-Ti (lower in r²SCAN than its usual form) and fcc Pt."], "values": {"formation_energy_eV_per_atom": -0.878, "energy_above_hull_meV_per_atom": 42, "cohesive_energy_eV_per_atom": 6.31, "band_gap_eV": 0.0, "states_at_fermi_level_per_eV_per_atom": 0.38, "unenhanced_sommerfeld_coefficient_mJ_per_K2_per_mol_of_atoms": 0.9, "density_g_per_cm3": 17.4, "volume_Å3_per_atom": 15.11, "magnetic_order": "none", "formation_energy_with_spin_orbit_eV_per_atom": -0.857, "band_gap_with_spin_orbit_eV": 0.0, "states_at_fermi_level_with_spin_orbit_per_eV_per_atom": 0.37, "dimensions_of_bonding": 3, "is_polar": false, "nearest_neighbours_Å": {"Pt–Pt": 2.73, "Ti–Pt": 2.75}, "neighbours": {"Ti": "12 Pt (6 at 2.75, 4 at 2.78 and 2 at 2.83 Å) [anticuboctahedron]", "Pt1": "8 Pt (4 at 2.73, 2 at 2.81 and 2 at 2.83 Å) and 4 Ti (2 at 2.75 and 2 at 2.78 Å) [anticuboctahedron]", "Pt2": "8 Pt at 2.73 to 2.83 Å and 4 Ti (2 at 2.75, 1 at 2.78 and 1 at 2.83 Å) [anticuboctahedron]"}, "shortest_distances_of_other_pairs_Å": {"Ti–Ti": 3.91}, "lowest_mixture_of_other_formulas": [{"formula": "Ti3Pt7", "space_group": "C2/m", "share_of_atoms": 0.5, "formation_energy_eV_per_atom": -0.945, "structure_is_from": "Alexandria"}, {"formula": "TiPt4", "space_group": "P4/mmm", "share_of_atoms": 0.5, "formation_energy_eV_per_atom": -0.762, "structure_is_by_analogy": true}], "energy_above_that_mixture_meV_per_atom": -25}, "measured": ["Measured on TiPt3 (P-3m1): volume 14.61 Å³/atom (diffraction)."], "structure": {"origin_choice": 2, "cell": {"a": 4.446, "b": 5.567, "c": 4.884}, "sites": [["Ti", "2a", 0.25, 0.25, 0.1643], ["Pt", "2b", 0.25, 0.75, 0.1678], ["Pt", "4e", 0.25, 0.0024, 0.6703]], "relaxed_in": "r²SCAN", "before_relaxation": {"source": "a calculated one from the Alexandria database", "space_group": "Pmmn", "origin_choice": 2, "cell": {"a": 4.481, "b": 5.602, "c": 4.918}, "sites": [["Ti", "2a", 0.25, 0.25, 0.1644], ["Pt", "2b", 0.25, 0.75, 0.1674], ["Pt", "4e", 0.25, 0.0019, 0.6708]]}}, "notes_on_the_results": {"notes": ["The crystal lies 42 meV per atom above another structure of this formula, one from the Materials Project in space group P-3m1. That structure has a formation energy of −0.921 eV per atom and 15.1 Å³ per atom, and is listed with 28 atoms in its primitive cell. On its own mesh of k-points, that structure's gap is zero in r²SCAN. The Materials Project or the COD lists a sample in that space group.", "No lower state came from starting with parallel spins."]}, "run_times": {"relaxation_and_ground_state": ["The learned potential PET-MAD, first guess at the structure, which DFT may not use (8 atoms): 12 s on 4 vCPUs (AMD EPYC).", "Our DFT code, r²SCAN single point, 5 runs (8 atoms): from 7 s (72 k-points, spin-polarised) to 17 s (756 k-points) on 4 vCPUs (AMD EPYC), summing to 55 s.", "Our DFT code, r²SCAN relaxation (8 atoms, 300 k-points, 6 steps): 5 s on 16 vCPUs (AMD EPYC).", "Our DFT code, r²SCAN single point with band energies (8 atoms, 360 k-points, bands at 320 k-points): 12 s on 16 vCPUs (Intel Xeon).", "Our DFT code, r²SCAN single point with density of states (8 atoms, 192 k-points, 1,536-point k-mesh for the density of states): 6 s on 16 vCPUs (AMD EPYC).", "Our DFT code, r²SCAN+SOC single point with density of states (8 atoms, 192 k-points, 1,536-point k-mesh for the density of states): 17 s on 16 vCPUs (AMD EPYC).", "Together these used 15 vCPU-minutes."]}}